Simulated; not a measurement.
{"formula": "NiSbBO5", "space_group": "C2/c", "property": "magnetic ground state among collinear orders", "method": {"name": "r²SCAN+U (U = 2.4 eV on Ni)", "program": "dft", "known_error": "On oxides and halides with a U in our tests, it told rightly whether a magnet has a net moment or is an antiferromagnet in 158 of 184, missed measured ordered moments by 0.3 μB on average, and gave an order to 10 of 11 that really have none. Its competing phases and elements may have used any of our builds. Put on one zero, their energies agreed within 0.13 meV per atom in nine of ten, but about one magnetic run in fifty ended in another state."}, "notes": ["The moments are spins alone, and a site's is that within a sphere whose radius is about 0.4 of its atom's shortest bond.", "A label such as O3 counts that element's sites, in the structure's order.", "The values with spin–orbit coupling rest on a further run, with no atom moved and the spins started along c. All the others leave it out.", "In our tests on oxides of divalent Mn or Ni, the gap in r²SCAN with a U was mostly too narrow, by up to 1.8 eV."], "caution": "Some of these results are doubtful; see the notes after them.", "structure": {"cell": {"a": 6.263, "b": 7.943, "c": 7.098, "beta": 115.38}, "sites": [["Ni", "4e", 0, 0.3529, 0.25], ["Sb", "4a", 0, 0, 0], ["B", "4e", 0, 0.6845, 0.25], ["O", "4e", 0, 0.1056, 0.25], ["O", "8f", 0.1238, 0.2095, 0.6563], ["O", "8f", 0.1633, 0.4361, 0.9086]], "relaxed_in": "r²SCAN+U (U = 2.4 eV on Ni)", "starting_structure": "a calculated one from the Alexandria database"}, "values": {"magnetic_order": "antiferromagnetic", "kind_of_order_is_decided_in_this_method": true, "net_moment_μB_per_formula_unit": 0.0, "site_moments_μB": {"Ni": [1.69, -1.69], "O3": [0.04, -0.04]}, "with_spin_orbit": {"sizes_of_spin_moments_μB": {"Ni": 1.69}}, "without_it_on_the_same_k_points": {"sizes_of_spin_moments_μB": {"Ni": 1.69}}, "list_of_orders": [{"order": "spins opposed in half of the Ni–Ni pairs at 3.94 Å and none at 4.25 Å", "energy_meV_per_magnetic_atom": -1.7}, {"order": "the ground state's order (spins opposed in all of the Ni–Ni pairs at 3.94 Å and all at 4.25 Å)", "energy_meV_per_magnetic_atom": -1.7}, {"order": "spins opposed in none of the Ni–Ni pairs at 3.94 Å and all at 4.25 Å", "energy_meV_per_magnetic_atom": -1.6}, {"order": "spins opposed in all of the Ni–Ni pairs at 3.94 Å and half at 4.25 Å", "energy_meV_per_magnetic_atom": -1.0}, {"order": "parallel spins", "energy_meV_per_magnetic_atom": 0}]}, "ground_state": {"method": "r²SCAN+U", "program": "dft", "energy_above_hull_meV_per_atom": 137}, "notes_on_the_results": {"notes": ["By their coarse meshes of k-points, the list's energies can be several meV off.", "Spins are opposed in all of the Ni–Ni pairs at 3.94 Å and in all at 4.25 Å. The spins form alternating (001) layers, 3.2 Å apart.", "This is the lowest state found from 11 collinear starts. The list's distances and energies, per Ni, are from rougher runs with fewer k-points, on the structure relaxed from parallel spins. With the full k-points, and relaxed only where that promised a gain, this state lies 1.7 meV per Ni below parallel spins. Relaxing this order promised next to no gain, so its structure is the one to which the parallel start relaxed. The list leaves out further states, from −1.0 up.", "The electrons with a U may settle in several states, and this is the lowest that a search found in this cell."]}}